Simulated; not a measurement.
{"formula": "FeNi2Zn", "space_group": "Pmmm", "property": "magnetic ground state among collinear orders", "method": {"name": "r²SCAN", "program": "dft", "known_error": "On metals of V to Ni other than oxides and halides in our tests, it told rightly whether a magnet has a net moment or is an antiferromagnet in 82 of 96, made strong magnets' net moments 14% too large on average, and gave moments to 13 of 22 that have no magnetic order. Its competing phases and elements may have used any of our builds. Put on one zero, their energies agreed within 0.13 meV per atom in nine of ten, but about one magnetic run in fifty ended in another state."}, "notes": ["The moments are spins alone, and a site's is that within a sphere whose radius is about 0.4 of its atom's shortest bond.", "Moments that are too large can reverse the polarisation's sign, as they do in iron.", "r²SCAN puts the magnetic metals Cr, Fe and Co too low in energy beside many of their compounds, so one that has been made can seem unstable, most of all where that element is among its competing phases.", "In our tests r²SCAN made most magnetic metals' net moments too large, a few by over half. A weak moment can be several times too large, and even a large one may not be real."], "caution": "Some of these results are doubtful; see the notes after them.", "structure": {"cell": {"a": 2.594, "b": 3.338, "c": 5.298}, "sites": [["Fe", "1a", 0, 0, 0], ["Ni", "2t", 0.5, 0.5, 0.2444], ["Zn", "1c", 0, 0, 0.5]], "relaxed_in": "r²SCAN", "starting_structure": "a calculated one from the Alexandria database"}, "values": {"magnetic_order": "ferromagnetic", "kind_of_order_is_decided_in_this_method": false, "net_moment_μB_per_formula_unit": 4.03, "magnetisation_T": 1.02, "site_moments_μB": {"Fe": 3.07, "Ni": 0.6, "Zn": -0.03}, "spin_polarisation_at_fermi_level_percent": -38, "list_of_orders": [{"order": "parallel spins", "energy_meV_per_magnetic_atom": 0}, {"order": "spins opposed in none of the Fe–Fe pairs at 2.59 Å, none at 3.35 Å and all at 5.28 Å", "energy_meV_per_magnetic_atom": 3.9}, {"order": "spins opposed in none of the Fe–Fe pairs at 2.59 Å, half at 3.35 Å and none at 5.28 Å", "energy_meV_per_magnetic_atom": 42}, {"order": "spins opposed in half of the Fe–Fe pairs at 2.59 Å, none at 3.35 Å and none at 5.28 Å", "energy_meV_per_magnetic_atom": 60}, {"order": "spins opposed in all of the Fe–Fe pairs at 2.59 Å, none at 3.35 Å and all at 5.28 Å", "energy_meV_per_magnetic_atom": 79}]}, "ground_state": {"method": "r²SCAN", "program": "dft", "energy_above_hull_meV_per_atom": 34}, "notes_on_the_results": {"notes": ["By their coarse meshes of k-points, the list's energies can be several meV off.", "The polarisation is averaged over about 0.1 eV, and is negative since it favours the minority spin.", "Another structure of this formula, one from Alexandria in space group P4/mmm, lies 7 meV per atom below the crystal.", "The magnetic order is undecided, since the lowest states are too close to rank with confidence. One of them has opposed spins and no net moment, and the values are for another.", "This is the lowest state found from 12 collinear starts. The list's distances and energies, per Fe or Ni atom, are from rougher runs with fewer k-points, on the structure relaxed from parallel spins. With the two compared states relaxed and with the full k-points, the best other state lies 2.1 meV per Fe or Ni atom higher. The list leaves out further states, from +81 up."]}}